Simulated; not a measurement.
{"fragment": "CN", "formula": "CN", "face": "TiN(100)", "about": "Part of a network of reactions for the thermal atomic layer deposition of TiN on itself. The slab was cut from the crystal at rev-vdW-DF2's lattice (a = 4.230 Å), and is 6.4 Å thick, with its lowest 50% of atoms held and N and Ti outermost. In rev-vdW-DF2 it had the lowest surface energy of 6 endings with the film's own formula, of 6 low-index faces that aren't polar, each in its smallest cell. In rev-vdW-DF2's tests of this slab with Cl, CO and an adatom, a finer k-mesh than the energies' moved an energy of adsorption by up to 0.03 eV (1.4%), a wider cell (where the site was the same) by 0.010 eV (0.5%), and more held layers by 0.12 eV (6.2%), where the percentages are of those energies' mean size. Its low work function can bring the program's warning of density in the vacuum, but 7.5 Å more vacuum moved the energies of NH₃, NH₂ and Br by under 0.001 eV (0.1% of their binding). Vibrations are taken on a rigid slab, so by the reduced mass the stretch of a bond to one of its N, other than H's, can be a quarter or more too low.", "method": "Plane-wave PAW DFT. rev-vdW-DF2 made the structures and vibrations, from starts that learned potentials proposed, and r²SCAN+rVV10, optB88-vdW and RPBE are single points on those structures. optB88-vdW is close kin to rev-vdW-DF2, so their agreement shows little, and RPBE has no dispersion, so it binds large fragments too weakly. A star marks what is adsorbed. Each fragment is alone in its cell on a clean face, where a film that grows is crowded and rough. Energies are electronic, with no zero-point energy unless they say so. The slab is Ti48N48, with its lowest 48 atoms held, in a cell of 1.07 nm² by 22.5 Å, with a dipole correction. Its k-mesh is 2×2 shifted for structures and 3×3 for energies, which are extrapolated from a Gaussian smearing of 0.2 eV. Each energy had a search for lower electronic states. rev-vdW-DF2's also tested for a magnet, and the other methods have spin only where it found one. Free molecules and solids were relaxed in rev-vdW-DF2 too, in cells and meshes of their own, and each method has one cutoff for them and the slab. Atoms count as bonded within 1.22 times the sum of their covalent radii plus 0.1 Å, and hollows of different stacking aren't told apart. Wavenumbers are with the slab held still, so by the reduced mass the stretch of a bond to one of its atoms is too low, by up to about half where that atom is much the lighter.", "search": "The learned potential PET-MAD relaxed 40 starts, which were made by docking it at random sites. It then tried 16 changes to the lowest. Another learned potential relaxed 48 more starts. DFT relaxed 5 of the proposed structures.", "known_errors": ["Against 9 binding energies of H, O and small molecules on Ru, Rh and Ir, derived from measurements, the mean absolute error was 0.33 eV (29% of the mean size) in rev-vdW-DF2, 0.49 (43%) in r²SCAN+rVV10, 0.33 (29%) in optB88-vdW and 0.29 (25%) in RPBE. In rev-vdW-DF2, all of them were too strong. RPBE's error is mostly that of NH₃ and two alkanes, which it binds too weakly or not at all. In rev-vdW-DF2, 7 differences between them of over 0.2 eV (0.61 on average) were 25% off, and 100% had the right sign. So rev-vdW-DF2 missed our pass mark (0.2 eV and 25%, with differences under 50% off and 85% right in sign). Trends between faces are barely tested. No measured case had a halogen, a precursor or a large ligand, or was on Mo or a compound.", "A random 75 early fragments were searched again, about three times as hard and from another seed. In rev-vdW-DF2 that found a state over 0.1 eV lower (3% of a mean formation energy) in 6 of them, by at most 0.8 eV. The larger ones among them had had about 50 to 65 starts on PET-MAD, where later ones have 112."], "formation_energy_eV": {"reaction": "CH4(g) + NH3(g) → CN* + 3.5 H2(g)", "rev-vdW-DF2": 2.32, "r²SCAN+rVV10": 2.45, "optB88-vdW": 2.1, "RPBE": 2.74, "range": "0.64 eV, 27% of their mean size (0.35 eV without RPBE)", "signs": "agree"}, "in_rev-vdW-DF2": {"bonded": "C to 2 Ti; N to 1 Ti", "bonds_to_the_slab_Å": {"C1–Ti(s)": [2.3, 2.61], "N2–Ti(s)": [2.35]}, "own_bonds_Å": {"C1–N2": 1.18}, "bader_charge_e": -0.79, "bader_charges_e": {"C1": 0.6, "N2": -1.39}, "work_function_eV": {"clean": 3.17, "with_it": 4.04}, "d_band_centre_of_the_bonded_atoms_when_clean_eV": 0.79, "largest_move_of_a_slab_atom_Å": 0.15, "wavenumbers_cm-1": "147 151 268 299 311 2004", "poses_and_their_eV_above_it_on_the_structures_mesh": [["C to 2 Ti; N to 1 Ti", 0.0], ["C to 1 Ti", 0.03], ["N to 1 Ti", 0.11]], "structure_Å": "C1 0.00 0.00 1.94; N2 -0.63 -0.95 2.27; Ti(s) -0.96 -1.45 0.00; Ti(s) 0.67 1.01 -0.02"}, "run_times": ["a search for a fragment's poses with the learned potential PET-MAD (98 atoms): 135 s on 16 vCPUs (AMD EPYC).", "relaxations with a learned potential, and not DFT (98 atoms): 5 s on one shared H100.", "rev-vdW-DF2 relaxation of a slab, 6 runs (96 to 98 atoms): 50 to 101 s each on 16 vCPUs (AMD EPYC, Intel Xeon).", "rev-vdW-DF2 single point on a slab, with a search for lower electronic states, 4 runs (96 to 98 atoms): 50 to 317 s each on 16 vCPUs (AMD EPYC, Intel Xeon).", "r²SCAN+rVV10 single point on a slab, with a search for lower electronic states, 2 runs (96 to 98 atoms): 131 to 309 s each on 16 vCPUs (AMD EPYC, Intel Xeon).", "optB88-vdW single point on a slab, with a search for lower electronic states, 2 runs (96 to 98 atoms): 79 to 105 s each on 16 vCPUs (AMD EPYC, Intel Xeon).", "RPBE single point on a slab, with a search for lower electronic states, 2 runs (96 to 98 atoms): 47 to 65 s each on 16 vCPUs (Intel Xeon).", "rev-vdW-DF2 force constants of an adsorbate by finite differences in the DFT code (98 atoms): 523 s on 16 vCPUs (Intel Xeon)."]}